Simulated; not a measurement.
{"formula": "VCuZnAl", "space_group": "P4mm", "property": "plasma frequency and Fermi velocity", "method": {"name": "r²SCAN", "program": "The DFT code and BoltzTraP2 26.3.1", "known_error": "In our tests on 28 metals, its plasma frequencies missed the measured ones by 13% in the median and were mostly too high, most of all in the magnets Fe and FeSn, at 1.7 and 2.6 times the measured."}, "notes": ["BoltzTraP2 interpolated the bands from 450 irreducible k-points. The sums over the Fermi surface are at 300 K, without spin–orbit coupling. The plasma frequency is Drude's, unscreened. All electrons are taken to have one mean free path λ, which isn't calculated. Correlations that make electrons heavier are left out.", "These are the figures of the magnetic order that is given, and can change much with that order."], "caution": "The crystal's structure or ground state is in some doubt; see the notes after the results.", "structure": {"cell": {"a": 2.707, "c": 7.321}, "sites": [["V", "1a", 0, 0, 0], ["Cu", "1a", 0, 0, 0.4996], ["Zn", "1b", 0.5, 0.5, 0.7338], ["Al", "1b", 0.5, 0.5, 0.2674]], "relaxed_in": "r²SCAN", "starting_structure": "a calculated one from the Alexandria database"}, "values": {"plasma_frequency_eV": 3.94, "rms_fermi_velocity_1e5_m_per_s": 5.44, "resistivity_times_mean_free_path_1e-16_ohm_m2": 17.7, "lowest_plasma_frequency_eV": 3.38, "highest_plasma_frequency_eV": 4.2, "resistivity_times_mean_free_path_along_best_axis_1e-16_ohm_m2": 15.2, "resistivity_times_mean_free_path_along_worst_axis_1e-16_ohm_m2": 26.0}, "ground_state": {"method": "r²SCAN", "program": "dft", "energy_above_hull_meV_per_atom": 34, "magnetic_order": "antiferromagnetic"}, "notes_on_the_results": {"notes": ["The plasma frequency is 4.20 eV in the ab plane and 3.38 along c, with a root mean square of 3.94. On their own k-mesh, these sums have 0.27 states per eV and atom at the Fermi level.", "The resistivity times λ is 15.2 × 10⁻¹⁶ Ω m² in the ab plane and 26.0 along c, with a harmonic mean of 17.7.", "The remaining notes are on the crystal's structure and ground state.", "Only some starts reach its moments, and DFT often gives such a metal moments that the real one lacks, so this one's may not be real."]}, "run_times": {"this_property": ["r²SCAN single point with band energies, 5 runs (8 atoms, 810 k-points, spin-polarised): from 9 s (bands at 75 k-points) to 28 s (bands at 320 k-points) on 16 vCPUs (AMD EPYC), summing to 1.8 min.", "BoltzTraP2, band interpolation and Boltzmann transport, 3 runs (8 atoms, 8 bands): from 6 s (75 irreducible k-points) to 8 s (450 irreducible k-points) on 4 vCPUs (AMD EPYC), summing to 21 s.", "Together these used 30 vCPU-minutes."]}}